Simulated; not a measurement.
{"title": "Diffusion of Nb through Ti₂N, by Ti vacancies", "series": ["Guests in Ti₂N, on the Ti site", "Nb in conducting nitrides, on a metal's site"], "method": "Plane-wave PAW DFT in our DFT code, in a neutral periodic cell of the ideal crystal, of fixed size, at 0 K, with no zero-point energy or spin–orbit coupling. The learned potential PET-MAD-S 1.6 proposed starting structures, and gives none of the values. r²SCAN relaxed them with quicker settings: a 2×2×2 k-mesh, a smearing of 0.2 eV, coarser grids, larger cores for a host's late metals, and plane waves that fade out around 390 eV. r²SCAN's energies are single points at those structures, on a 6×6×6 mesh (interpolated from a coarser one) with that cutoff at 510 eV and a search for lower electronic and magnetic states, and are extrapolated from a smearing of 0.1 eV to none. PBEsol, RPBE and optB86b-vdW gave single points on the coarse mesh, with spin only where r²SCAN has moments and with those structures stretched to each one's own lattice, and take r²SCAN's correction for the mesh.", "search": "The potential found 14 forms and tried 53 paths between them. r²SCAN then made 15 relaxations, screened the saddles that could matter by single points, and made 4 climbing-image elastic bands, from bent starts. No saddle's vibrations were calculated. The search allows one vacancy, within 5.2 Å of the guest, and at most one host atom on a wrong site, so it leaves out clusters of vacancies. This is diffusion through the perfect lattice, while in a real film grain boundaries are often much faster.", "definitions": "The migration barrier is the highest saddle of the lowest path found on which the guest can travel without end, over the defect's lowest form. The pair has to travel as a whole, so the vacancy must also get round the guest, or leave it and come back. A binding energy is positive where the two attract. The activation energies are the highest saddle over the lone guest on its site, with and without the cost of making the vacancy, and hold at low temperature while few guests are paired. But where a vacancy costs less than the binding energy, most guests on these sites are paired in equilibrium, so the one with equilibrium vacancies counts from the pair, and equals the migration barrier. Clusters aren't allowed for. A guest that prefers another sort of site has to pay that difference too. A removed host atom goes to a reservoir at either of two limits. Each is where the host meets that pure element (hexagonal close-packed Ti; N₂ gas) or, if that comes first, where the other element's vacancies cost nothing. Each method has its own limits, which are named as in r²SCAN. These are outer bounds, which ignore antisites, the host's other compounds and any that the guest would form. A relaxation volume is by how much the defect would swell the crystal at a fixed shape (which the bulk modulus also assumes), and directions are on the conventional cell's three axes.", "known_errors": "Against measurements, the main method's activation energies with equilibrium vacancies, taken at a pure element's chemical potential or midway between the two and not at these records' narrower limits, were 51% off on average (2.25 eV, and at worst 101% too high, for Mo in MoSi₂) for 10 cases in TiC, ZrC, NbC, NiAl, MoSi₂, TiSi₂, CoSi₂ and TiN, and 9 were too high. That misses our mark for the values. The other functionals erred alike. The cell's size and the search's limits explain a part. The rest, which wasn't tested, is probably that real samples are off stoichiometry, and diffuse by clusters of defects or along boundaries. So diffusion in a real film may be many decades faster. The barrier wasn't checked apart from the other terms. In tests, a final mesh 1.6 times as dense moved 9 barriers by 0.01 eV on average (0.4% of their size, and 0.03 eV at most), and 21 vacancies' formation energies by 0.03 eV on average (1.4% of their size, and 0.13 eV at most). Cells of twice the size moved 14 barriers by 0.09 eV on average (3.0% of their size, and 0.39 eV at most), and 12 vacancies' formation energies by 0.07 eV on average (2.3% of their size, and 0.29 eV at most). VASP in our DFT code's place moved 7 barriers by 0.01 eV on average (0.3% of their size, and 0.02 eV at most), and 4 vacancies' formation energies by 0.01 eV on average (0.3% of their size, and 0.02 eV at most). The search can miss a lower path or form. Of 53 routes that a test searched again, twice as hard and with other potentials, 4 ended with a saddle or a resting form over 0.1 eV lower, and 2 with one that much higher, by up to 23% of the barrier. Binding energies are less sure in proportion. The denser mesh moved 7 of them by 0.03 eV on average (9% of their size, and 0.06 eV at most), and the larger cells moved 10 by 0.04 eV (10%, and 0.14 eV at most).", "host": {"name": "Ti₂N", "structure": "anti-rutile", "space_group": "P4_2/mnm (136)", "r²SCAN lattice constants, Å": [4.935, 4.935, 3.023], "r²SCAN bulk modulus, GPa": 217, "supercell": "96 sites, at least 11.57 Å from their images", "formation energy, eV per atom": {"r²SCAN": -1.47, "PBEsol": -1.47, "RPBE": -1.18, "optB86b-vdW": -1.45}, "r²SCAN chemical potentials, in eV from the pure elements'": {"Ti-rich": {"Ti": 0.0, "N": -4.4}, "N-rich": {"Ti": -2.2, "N": 0.0}}}, "values": {"migration barrier, eV": {"r²SCAN": 2.88, "PBEsol": 2.84, "RPBE": 2.73, "optB86b-vdW": 2.74}, "vacancy's formation energy, eV": {"against pure Ti": {"r²SCAN": 3.86, "PBEsol": 4.1, "RPBE": 3.46, "optB86b-vdW": 3.94}, "Ti-rich": {"r²SCAN": 3.86, "PBEsol": 4.1, "RPBE": 3.46, "optB86b-vdW": 3.94}, "N-rich": {"r²SCAN": 1.66, "PBEsol": 1.89, "RPBE": 1.69, "optB86b-vdW": 1.76}}, "activation energy with equilibrium vacancies, eV": {"Ti-rich": {"r²SCAN": 6.56, "PBEsol": 6.76, "RPBE": 6.03, "optB86b-vdW": 6.5}, "N-rich": {"r²SCAN": 4.36, "PBEsol": 4.55, "RPBE": 4.26, "optB86b-vdW": 4.33}}, "binding energy of the lowest pair, eV": {"r²SCAN": 0.18, "PBEsol": 0.18, "RPBE": 0.16, "optB86b-vdW": 0.18}, "activation energy at a fixed concentration of vacancies, eV": {"r²SCAN": 2.7, "PBEsol": 2.66, "RPBE": 2.57, "optB86b-vdW": 2.56}, "r²SCAN binding energy of a pair 4.66 Å apart, partly with the quicker settings, eV": 0.03, "the path's highest hop that moves the guest": {"in which": "the guest moves 2.84 Å", "its top over the lowest pair, eV": {"r²SCAN": 2.88, "PBEsol": 2.84, "RPBE": 2.73, "optB86b-vdW": 2.74}}, "directions": "That barrier is for travel in all three dimensions.", "agreement": "r²SCAN, PBEsol, RPBE and optB86b-vdW put the migration barrier from 2.73 to 2.88 eV, a spread of 5% of r²SCAN's value."}, "rates": {"about": "Each is log₁₀ of a rate in s⁻¹, as ν exp(−E/kT) with that functional's energy. ν is 4.2 THz, the frequency in a sine-shaped well of the limiting hop's r²SCAN height, length and mass. That leaves out the entropy and the number of equivalent hops, which can add two or more decades, and an error of 0.1 eV is 0.75 decades at 400 °C.", "one pair's passages over the highest saddle": {"100 °C": {"r²SCAN": -26.2, "PBEsol": -25.8, "RPBE": -24.3, "optB86b-vdW": -24.4}, "400 °C": {"r²SCAN": -8.9, "PBEsol": -8.7, "RPBE": -7.8, "optB86b-vdW": -7.9}, "800 °C": {"r²SCAN": -0.9, "PBEsol": -0.7, "RPBE": -0.2, "optB86b-vdW": -0.2}}}, "the lowest form, in r²SCAN": {"form": "The guest is on a site of Ti, 0.05 Å from its centre. Empty site: Ti (2.8 Å from the guest).", "guest's nearest atoms' distances, Å": {"N": [2.12, 2.12, 2.14]}, "guest's moment, μB": 0.0, "relaxation volume, Å³": -1.0, "atoms around the guest (x y z from it, Å)": "N 1.01 1.01 -1.57; N 1.01 1.01 1.57; N -1.52 -1.52 0.00; Ti 2.44 -0.45 -1.51; Ti 2.44 -0.45 1.51; Ti -0.45 2.44 -1.51; Ti -0.45 2.44 1.51; Ti -0.49 -2.50 1.52; Ti -2.50 -0.49 1.52; Ti -0.49 -2.50 -1.52; Ti -2.50 -0.49 -1.52; Ti -0.05 -0.05 3.06; Ti -0.05 -0.05 -3.06"}, "the highest saddle, in r²SCAN": {"on a hop in which": "the guest moves 2.84 Å", "guest's nearest atoms' distances, Å": {"N": [2.02, 2.26, 2.61], "Ti": [2.57]}, "guest's moment, μB": 0.0, "relaxation volume, Å³": -0.2, "atoms around the guest (x y z from it, Å)": "N -1.73 -0.49 0.92; N 0.91 1.94 -0.72; Ti -0.10 1.09 -2.33; N -1.49 -0.43 -2.10; Ti 2.54 0.63 -0.70; Ti -2.60 0.57 -0.67; Ti 1.93 -1.88 0.81; Ti -0.55 -1.43 2.38; N 0.88 -2.85 -0.68; N 0.94 2.07 2.39; Ti 2.35 0.58 2.32; Ti 1.90 -1.85 -2.12"}, "path": {"about": "Energies here are r²SCAN's with the quicker settings, over form A, which is the lowest with the final ones. These hops can be repeated without end, and each round advances the guest by 3.02 Å along [0 0 1] on average.", "forms": {"A": {"energy, eV": 0.0, "form": "The guest is on a site of Ti, 0.05 Å from its centre. Empty site: Ti (2.8 Å from the guest)."}, "B": {"energy, eV": 0.11, "form": "The guest is on a site of Ti, 0.06 Å from its centre. Empty site: Ti (2.9 Å from the guest)."}, "C": {"energy, eV": 0.11, "form": "The guest is on a site of Ti, 0.07 Å from its centre. Empty site: Ti (2.9 Å from the guest)."}, "D": {"energy, eV": 0.13, "form": "The guest is on a site of Ti, 0.04 Å from its centre. Empty site: Ti (4.9 Å from the guest)."}}, "hops": [{"from": "A", "to": "B", "in which": "an atom of Ti moves 2.85 Å", "top, eV": 2.45}, {"from": "B", "to": "C", "in which": "the guest moves 2.84 Å", "top, eV": 2.86}, {"from": "C", "to": "D", "in which": "an atom of Ti moves 2.86 Å", "top, eV": 2.46}, {"from": "D", "to": "C", "in which": "an atom of Ti moves 2.86 Å", "top, eV": 2.46}, {"from": "C", "to": "B", "in which": "the guest moves 2.84 Å", "top, eV": 2.86}, {"from": "B", "to": "A", "in which": "an atom of Ti moves 2.85 Å", "top, eV": 2.45}]}, "run_times": ["r²SCAN relaxation of the perfect supercell, in our DFT code (96 atoms): 59 s on 16 vCPUs (AMD EPYC).", "r²SCAN single points at the full cutoff, on the fine mesh with a search for lower electronic states, and on the coarse mesh, in our DFT code, 2 runs (95 to 96 atoms): 547 to 1,086 s each on 16 vCPUs (AMD EPYC, Intel Xeon).", "single points in PBEsol, RPBE, optB86b-vdW, in our DFT code, 2 runs (95 to 96 atoms): 85 to 91 s each on 8 vCPUs (AMD EPYC).", "relaxations of a reference crystal or molecule in each functional, in our DFT code, 8 runs (1 to 6 atoms): 7 to 43 s each on 8 vCPUs (AMD EPYC).", "a search for forms and paths with the learned potential PET-MAD-S 1.6, which only proposes structures (95 atoms): 641 s on 8 vCPUs (AMD EPYC).", "a stretch of the search for the lowest path, which is many r²SCAN relaxations and elastic bands, in our DFT code (95 atoms): 133 s on one H100.", "r²SCAN single points at the full cutoff, on the fine mesh with a search for lower electronic states, and on the coarse mesh, in our DFT code, 3 runs (95 to 96 atoms): 29 to 31 s each on one H100.", "single points in PBEsol, RPBE, optB86b-vdW, in our DFT code, 2 runs (95 to 96 atoms): 15 to 16 s each on one H100.", "a search for single sites' forms with the learned potential PET-MAD-S 1.6, which only proposes structures, 2 runs (95 to 96 atoms): 103 to 418 s each on 4 vCPUs (AMD EPYC).", "r²SCAN relaxations of one site, in our DFT code, 2 runs (95 to 96 atoms): 168 to 261 s each on 8 vCPUs (AMD EPYC, AMD EPYC 9755)."]}